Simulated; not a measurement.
{"formula": "NaCd2Zn2P3", "space_group": "R-3m", "property": "orbital make-up of the electronic states", "method": {"name": "r²SCAN, with Löwdin's projections of the states", "program": "our DFT code", "known_error": "In our tests on 61 crystals, our DFT code and VASP agreed within 0.05 eV on a centre and 1 point on a share nine times in ten, but another choice of orbitals often changes a share by 10 to 60% of itself, and typically moves a centre by 0.1 eV, or by 0.3 for an early metal's d and 0.7 for a metal's p."}, "notes": ["Our DFT code projects the states on free atoms' orbitals, made orthogonal by Löwdin's method, and our own script averages over energy, so counts and shares are approximate.", "A shell's centre is the mean energy of the middle 80% of its filled states, over all its element's atoms, and its marks are the means around their 10% and 90% points. Its count includes its share of the bonds, so a formally empty shell has one too.", "In our tests against measurement (in arXiv:1505.05245 and arXiv:2007.11150), r²SCAN put the d states of Zn and Cd 1.6 to 3.2 eV too high.", "Energies are from the valence-band top, and states are counted down to −17 eV. A shell may have gaps between its marks, so its centre is a mean and needn't be a level. Weight in a distant band can pull a mark far out, and the centre too.", "The shares of the highest filled and the lowest empty state are means over any states that are degenerate with them. Those within 0.3 eV can differ, since a flatter band nearby can outweigh that state."], "caution": "Some of these results are doubtful; see the notes after them.", "values": {"filled_shells": {"Cd 4d": {"electrons_per_atom": 10.0, "centre_eV": -9.01, "lower_mark_eV": -9.5, "upper_mark_eV": -8.5}, "Zn 3d": {"electrons_per_atom": 10.0, "centre_eV": -7.66, "lower_mark_eV": -7.9, "upper_mark_eV": -7.3}, "P 3p": {"electrons_per_atom": 4.7, "centre_eV": -2.96, "lower_mark_eV": -6.1, "upper_mark_eV": -1.2}}, "shares_within_0.3_eV_of_the_valence_band_top_percent": {"P 3p": 90, "Cd 4d": 5, "Zn 3d": 1, "the rest": 4}, "shares_within_0.3_eV_of_the_conduction_band_bottom_percent": {"P 3p": 12, "the rest": 87}, "shares_of_the_highest_filled_state_percent": {"P 3p": 92, "Cd 4d": 5, "Zn 3d": 1, "the rest": 2}, "shares_of_the_lowest_empty_state_percent": {"P 3p": 12, "the rest": 87}}, "structure": {"cell": {"a": 4.065, "c": 35.03}, "sites": [["Na", "3a", 0, 0, 0], ["Cd", "6c", 0, 0, 0.2023], ["Zn", "6c", 0, 0, 0.396], ["P", "3b", 0, 0, 0.5], ["P", "6c", 0, 0, 0.2765]], "relaxed_in": "r²SCAN", "starting_structure": "a calculated one, made by putting other elements into a structure from the Materials Project or the Crystallography Open Database and relaxing it with the learned potential PET-OMat"}, "ground_state": {"method": "r²SCAN", "program": "our DFT code", "energy_above_hull_meV_per_atom": 0, "magnetic_order": "none"}, "notes_on_the_results": {"notes": ["The rest of the states lies in shells that aren't named, such as most elements' outer s, or in no orbital, as between the atoms. At the conduction-band bottom it is so large that the named shells are a poor description. Most metals' empty p shells aren't projected on, so their neighbours' counts and shares take in part of that weight.", "The remaining notes are on the crystal's structure and ground state.", "At its size, the gap in r²SCAN is typically 20 to 40% too narrow, by our tests, and can be under half the real one."]}, "run_times": {"this_property": ["Our DFT code, r²SCAN single point with density of states (8 atoms, 8×8×8 k-mesh, 16×16×16 k-mesh for the density of states): 31 s on 16 vCPUs (Intel Xeon)."]}}